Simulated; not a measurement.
{"film": "amorphous In–Ga–Zn oxide (In:Ga:Zn = 1:2:1)", "defect": "one added H", "method": "Plane-wave PAW DFT in VASP 6.6.1, with the potentials In_d, Ga_d_GW, Zn, O and H, at 450 eV, in a periodic amorphous cell of about 72 metal atoms, made self-consistent at the one k-point (¼, ¼, ¼). Each run begins with a rough one in PBEsol, which in a charged cell gives a BRMIX warning, as it starts from neutral atoms. Every run is a single point at a structure that r²SCAN relaxed in our DFT code, in a cell that a learned potential had quenched. A defect's structure is a minimum from a search about one site. It needn't be the lowest there, nor its charge the stable one. The cell has one defect for about 100 O, and a uniform background cancels any charge. Its O are matched to the perfect film's by the least movement, which also names any vacant site, and a distance from the defect is from the nearest of that site and its H. r²SCAN and LAK are meta-GGAs, and HSE06 is a screened hybrid. A shift is a core electron's binding energy, as XPS sees it, less its element's mean in the perfect cell. An initial-state shift has no hole, and is that of the depth of r²SCAN's 1s level, for the metals too. A shift with the hole comes from the cost in total energy of taking an electron from one atom's O 1s, In 3d, Ga 2p or Zn 2p shell and out of the cell, while the valence electrons relax, without spin, and the atoms and the other core electrons are held. That cost less the 1s level's depth is set against its mean over eight O, or two atoms of that metal, drawn at random from the perfect cell, and the difference is added to the initial-state shift. A defect's cell is aligned with the perfect one on the levels of the half of the atoms that lie furthest from the defect. The atoms described are any hydroxyl's O, the nearest metal to any H on metal and, where electrons are trapped, the nearby metal or pair of metals whose spheres gain most s electrons in r²SCAN. Beside an H, those must also match the metals that hold the electrons in our DFT code. If that leaves no O or no metal, the most changed one is added, which is that within 4 Å whose 1s level the defect moves most, up or down. In, Ga and Zn count as bonded to O within 2.65, 2.35 and 2.5 Å, and to H within 2.45, 2.2 and 2.25, and H to O within 1.3.", "film's_making": "The film is modelled by 8 cubic, periodic and stoichiometric cells of 171 atoms, with no surface and no hydrogen of their own. A learned potential cooled each from a melt, at 10 K/ps from 1,900 to 700 K, at no pressure. r²SCAN relaxed the cells to zero pressure, though a cube keeps a shear stress of about 1 GPa, and aged them: it put a vacancy (neutral, and +2) or a proton at each O, or a hydride beside each metal atom, relaxed, undid that and relaxed again, and kept any form that was over 0.04 eV lower with no O–O or metal–metal bond. A wider search can still find lower ones. A sputtered or ALD film isn't made so, and its structure may differ.", "known_errors": "An initial-state shift can have the wrong sign beside a defect: in our first 450 or so defects, r²SCAN's hole added 0.4 to 1.0 eV at a hydroxyl, and took 0.3 to 1.0 eV from a metal with trapped electrons, 0.2 ± 0.1 from a hydride's metal and 0.1 ± 0.2 from an O beside a vacancy. Beside a charged defect that was alone, with no free carriers, the shifts would be roughly 0.2 eV higher for each positive charge and lower for each negative one, which can be 100% of them, and that isn't added. The few drawn atoms leave the zero of the shifts with a hole unsure by about 0.04 eV, or 8% of a shift of 0.5 eV. In five defects' cells, a cutoff of 600 eV or four k-points moved r²SCAN's shifts by at most 0.01 eV, or 2% of their mean size. Between gases, such shifts were within about 5% of those of PySCF with all electrons, though each metal had only two or three gases. No larger cell was tried, and no second code has repeated a film.", "lab_check": "Against hydroxyls' measured O 1s shifts in eight crystalline hydroxides and oxyhydroxides, r²SCAN's were 14% (0.16 eV) off on average, mostly too small, which passes our bar of 25%. LAK's and HSE06's were 12% off. In amorphous InGaZnO₄, ZnGa₂O₄ and ZnAl₂O₄, seven separations of O 1s from a metal's line, less the same in that metal's own oxide, were 92% (0.23 eV) off in r²SCAN, which misses that bar, though the sources themselves scatter by 0.1 to 0.3 eV. The shifts of metal–metal bonds in GaSe and InSe had the right sign and were 33% too small, but are too few for a test. No shift at a vacancy or a hydride was checked.", "series": "XPS shifts: added H atoms in amorphous In–Ga–Zn oxide (In:Ga:Zn = 1:2:1)", "cell": {"name": "cell 6, site 119", "atoms_with_no_defect": "In18 Ga36 Zn18 O99", "side_Å": 13.02, "film's_density_g/cm³": 5.66}, "charge": "+1", "hydrogen_is": "a hydroxyl", "atoms_within_4_Å_of_the_defect_or_described_below,_by_their_numbers_in_this_cell,_xyz_in_Å": "H 171: 0.00 0.00 0.00; O 83: -0.02 -0.38 -0.93; O 119: 0.25 0.58 1.48; Ga 39: 0.09 -2.25 -0.95; Ga 25: 2.03 0.19 1.37; In 14: -1.58 0.64 -1.90; O 130: 2.30 -1.17 0.14; Ga 53: -0.75 -0.69 2.49; O 75: -1.85 2.03 -0.39; O 95: -2.34 -0.78 1.63; In 9: -0.43 2.87 0.93; In 17: 2.81 -0.57 -1.79; O 155: -1.64 -2.75 -1.31; Zn 64: -3.09 1.01 1.33; O 170: 0.33 -2.16 2.76; O 134: 1.56 -2.41 -2.11; O 106: 2.75 1.60 -1.65; O 146: -3.33 -0.20 -1.35; O 87: 2.96 1.77 1.23; O 141: -1.88 2.25 2.29; O 165: 0.53 -3.80 -0.04; O 99: 1.08 3.74 -0.16; O 158: -0.82 1.66 -3.45; Ga 49: 2.69 2.85 -0.22", "atoms": [{"line": "O 1s of atom 83", "is": "a hydroxyl's O", "neighbours_(and_how_many_O_each_metal_has)": "Ga at 1.88 Å (4 O), In at 2.11 Å (4 O); H at 1.005 Å", "from_the_defect_Å": 1.0, "in_the_perfect_film": "Ga at 1.84 Å (4 O), In at 2.02 Å (4 O), In at 2.32 Å (6 O)", "moved_from_there_Å": 0.44, "initial-state_shift_in_r²SCAN_eV": 0.97, "of_which_the_change_from_the_perfect_film_eV": 1.19, "shift_with_the_hole_eV": {"r²SCAN": 1.53, "LAK": 1.66, "HSE06": 1.57}}, {"line": "In 3d of atom 17", "is": "the most changed metal within 4 Å", "neighbours": "O at 2.09, 2.17, 2.18, 2.19 and 2.25 Å; nearest metal Ga at 3.06 Å", "from_the_defect_Å": 3.38, "in_the_perfect_film": "O at 2.11, 2.16, 2.18, 2.25, 2.27 and 2.32 Å; nearest metal Ga at 3.04 Å", "moved_from_there_Å": 0.24, "initial-state_shift_in_r²SCAN_eV": 0.69, "of_which_the_change_from_the_perfect_film_eV": 0.35, "shift_with_the_hole_eV": {"r²SCAN": 0.67, "LAK": 0.7, "HSE06": 0.69}}], "other_atoms_within_4_Å": {"columns": "the atom (and its neighbours), its distance from the defect in Å, its initial-state shift in r²SCAN, and the change in that from the perfect film, in eV", "rows": ["O 119 (InGa2) 1.61 0.36 0.32", "Ga 39 (4 O) 2.45 0.29 0.24", "Ga 25 (4 O) 2.46 0.02 0.11", "In 14 (4 O) 2.56 0.03 0.32", "O 130 (In2Ga) 2.58 0.32 0.13", "Ga 53 (4 O) 2.70 0.03 0.10", "O 75 (In2Zn2) 2.77 -0.49 -0.09", "O 95 (GaZn2) 2.96 -0.24 0.00", "In 9 (6 O) 3.04 -0.15 0.10", "O 155 (Ga2Zn) 3.46 -0.04 0.12", "Zn 64 (5 O) 3.51 -0.10 0.05", "O 170 (InGaZn) 3.52 0.13 0.04", "O 134 (InGa2Zn) 3.56 0.30 0.21", "O 106 (InGa2) 3.58 0.50 0.16", "O 146 (InGaZn) 3.60 -0.09 0.11", "O 87 (Ga2Zn) 3.66 0.12 0.12", "O 141 (In2Zn2) 3.72 -0.38 0.07", "O 165 (InGaZn) 3.84 -0.03 -0.01", "O 99 (InGaZn) 3.90 -0.15 0.03", "O 158 (InGa2) 3.92 0.04 0.12", "Ga 49 (4 O) 3.93 -0.15 0.06"]}, "initial-state_shifts_in_r²SCAN_of_the_cell's_98_O_other_than_a_hydroxyl's": {"mean_change_from_the_perfect_film_of_the_14_within_4_Å_eV": 0.1, "greatest_eV": {"here": 1.08, "at_the_same_sites_in_the_perfect_film": 1.08}, "number_over_+0.8_eV": {"here": 3, "at_the_same_sites_in_the_perfect_film": 3}}, "rough_addition_to_the_shifts_beside_the_defect_if_it_were_alone,_with_no_background_or_free_carriers,_as_a_point_charge_in_the_film's_calculated_static_permittivity_eV": 0.21, "mean_seconds_for_one_hole_on_16_vCPUs,_with_the_last_two_starting_from_r²SCAN's_orbitals": {"the start in PBEsol": 298, "r²SCAN": 502, "LAK": 528, "HSE06": 3261}, "run_times": ["r²SCAN ground state, with core levels and field gradients, in VASP, 2 runs (171 to 172 atoms): 939 to 1,251 s each on 16 vCPUs (AMD EPYC).", "single points with a core hole in r²SCAN, then LAK, then HSE06, in VASP, 2 runs (172 atoms): 4,354 to 4,827 s each on 16 vCPUs (AMD EPYC).", "LAK ground state, with core levels and field gradients, in VASP (172 atoms): 778 s on 16 vCPUs (Intel Xeon).", "HSE06 ground state, with core levels and field gradients, in VASP (172 atoms): 3,666 s on 16 vCPUs (AMD EPYC)."]}